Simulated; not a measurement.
{"formula": "TiO2", "space_group": "I4_1/amd", "property": "point defect", "of": {"defect": "C on O's site"}, "method": {"name": "HSE06 supercell at one k-point, with the atoms relaxed from where r²SCAN left them after a search in PBEsol, and corrected for its size, with r²SCAN's changes of energy in a larger supercell of 144 atoms", "program": "VASP 6.6.1, with our DFT code for the band gap and the permittivities, and pydefect 0.10.1 for the correction", "known_error": "Only two deep acceptors' levels were checked, which were 0.06 and 0.13 eV deeper than measured; those tests had no larger supercell and no relaxation in the hybrid."}, "notes": ["Charges from +4 to −2 were calculated, in a supercell of 72 atoms whose images lie 9.6 Å apart. There, at one mean-value k-point, away from Γ, VASP relaxed 24 defect structures with PBEsol, and then, with r²SCAN, the best at each charge that the defect held. A relaxation stops, often at its first step in the second functional, once it is predicted to gain under 4 meV more in the first or 8 meV in the second, and that gain is counted. One that runs out of steps may have up to 50 meV left. The size correction (after Kumagai and Oba) uses a static permittivity of 27 to 57 by axis.", "In such a compound of Ti, HSE06's gap may be too wide as well as too narrow, and the levels' depths err with it.", "The remaining notes are on the crystal's structure and ground state.", "The gap in r²SCAN is typically 20 to 30% too narrow, by our tests."], "caution": "Some of these results are doubtful; see the notes after them.", "structure": {"origin_choice": 2, "cell": {"a": 3.778, "c": 9.583}, "sites": [["Ti", "4a", 0, 0.75, 0.125], ["O", "8e", 0, 0.25, 0.0823]], "relaxed_in": "r²SCAN", "starting_structure": "a measured one from the Crystallography Open Database"}, "values": {"host_band_gap_eV": 3.67, "stable_charges": [4, -2], "further_charges_may_be_stable": true, "transition_levels": [{"charges": "+4/-2", "above_valence_band_eV": 3.23, "below_conduction_band_eV": 0.43}]}, "ground_state": {"method": "r²SCAN", "program": "our DFT code", "energy_above_hull_meV_per_atom": 0, "magnetic_order": "none"}, "notes_on_the_results": {"notes": ["VASP then relaxed the perfect cell and eight of the defect's structures in HSE06, on the same lattice. The perfect cell's atoms moved by up to 0.01 Å, which gained 0.03 eV, and the defect's structures were given the same moves beforehand. The valence-band top is the perfect cell's highest level, moved by r²SCAN's step from its k-point to the true top. The gap of 3.67 eV is HSE06's by our DFT code on r²SCAN's structure, plus the 0.03 eV by which relaxing widened it at the cell's k-point.", "With r²SCAN, VASP also relaxed the states that are stable or nearly so in a larger supercell, of 144 atoms whose images lie 12.2 Å apart, and corrected them likewise. That changed their energies by +0.28 eV at +4, +0.22 eV at +3, +0.13 eV at +2, +0.05 eV at +1, +0.08 eV at 0, +0.03 eV at −1 and +0.06 eV at −2. HSE06 wasn't run in that cell, and its energies at those charges are given the same changes.", "As the Fermi level rises through the gap, the defect's charge goes from +4 to −2. (+4/−2) lies 3.23 eV above the valence-band top and 0.43 eV below the conduction-band bottom. It takes more than one electron at once (negative U), and there the charge +3 lies 0.22 eV higher, +2 lies 0.56 eV higher, +1 lies 0.47 eV higher, 0 lies 0.57 eV higher and −1 lies 0.53 eV higher.", "Counting from the valence-band top, the study from r²SCAN's energies, in HSE06's gap of 3.64 eV on r²SCAN's structure, has (+4/−2) at 3.04 eV.", "At a charge of −2, it has 3 Ti at 1.89 Å, where O had 3 Ti at 1.94 to 1.98 Å. At a charge of +4, it has 2 O at 1.29 Å, where O had 3 Ti at 1.94 to 1.98 Å, and lies 1.3 Å off the site, and 2 O atoms have moved 0.8 Å towards the defect's site.", "At a charge of 0 it can rearrange, but the best such structure that was found misses being stable by 0.57 eV where it comes nearest: it has 1 O at 1.39 Å and 2 Ti at 1.93 to 2.04 Å, where O had 3 Ti at 1.94 to 1.98 Å, and lies 0.8 Å off the site, and one O atom has moved 0.7 Å towards the defect's site.", "The defect's own relaxation in HSE06 gained 0.05 eV at +4, 0.09 eV at +3, 0.05 eV at +2, 0.03 eV at +1, 0.03 eV at 0, 0.01 eV at −1 and 0.02 eV at −2.", "The following capture's numbers are only for information, and aren't settled, since one of its two states isn't counted as stable. At a charge of +3 the defect can capture a hole from the valence-band top, which frees 3.45 eV. The atoms then move, by 2.5 amu^½ Å in mass-weighted distance, and give 1.05 eV to phonons, so the emission peaks at 2.40 eV. Of that relaxation, 0.40 eV is the correction for the cell's size, mostly for the ions' polarisation beyond it. The motion and its forces are only those within the cell. By the forces that set off that motion, the phonons' mean energy is 90 meV, and so the Huang–Rhys factor is 12. That makes the band 0.72 eV wide at half its height in the cold, and 0.75 eV at 300 K. The two states' parabolas cross 1.4 eV up, which is the classical barrier to capture without light. Any error in HSE06's gap passes into these energies. This capture is at the level (+4/+3), 3.45 eV above the valence-band top and 0.22 eV below the conduction-band bottom. That isn't among the levels above, since the state at a charge of +3 misses being stable by 0.22 eV where it comes nearest. In that state, with one unpaired electron and 68% of the atoms' spin on one Ti, it has 2 O at 1.31 Å, where O had 3 Ti at 1.94 to 1.98 Å, and lies 1.2 Å off the site, and 2 O atoms have moved 0.9 Å towards the defect's site.", "No charge more positive than +4 was calculated, though it may reach one, so a level may be missing. Only the nearest neighbours are listed, so longer bonds may be left out."]}, "run_times": {"this_property": ["Our DFT code, r²SCAN single point (6 atoms, 147 k-points): 3 s on 4 vCPUs (AMD EPYC).", "Our DFT code, HSE06 single point with band energies (6 atoms, 147 k-points, bands at 5 k-points): 23 s on 16 vCPUs (AMD EPYC).", "Our DFT code, r²SCAN single point with band energies (6 atoms, 243 k-points, bands at 4 k-points): 7 s on 4 vCPUs (AMD EPYC).", "Our DFT code, r²SCAN DFPT Γ-point phonons, permittivity and Born charges with their ground state (6 atoms, 200 k-points, further k-points of its own for the field's response): 23 s on 4 vCPUs (Intel Xeon).", "pydefect, finite-size charge corrections, 49 runs: 2 to 6 s each on 4 vCPUs, summing to 2.2 min.", "Its runs, timed or not, include those on the perfect crystal, and the semilocal search for the defect's structures."]}}